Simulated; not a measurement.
{"layers_of": "F", "formula": "F", "series": "Only the coverage changes.", "face": "β-Mo₂N(001)", "about": "Part of a network of reactions for the thermal atomic layer deposition of Mo2N on itself. The slab was cut from the crystal at rev-vdW-DF2's lattice (a = 4.244, c = 7.987 Å), and is 10.3 Å thick, with its lowest 67% of atoms held and Mo and N outermost. In rev-vdW-DF2 it had the lowest surface energy of 12 endings with the film's own formula, of 8 low-index faces that aren't polar, each in its smallest cell. In rev-vdW-DF2's tests of this slab with Cl, CO and an adatom, a finer k-mesh than the energies' moved an energy of adsorption by up to 0.03 eV (1.3%), a wider cell (where the site was the same) by 0.01 eV (0.4%), and more held layers by 0.01 eV (0.6%), where the percentages are of those energies' mean size. In rev-vdW-DF2 3.5% of the bulk crystal's phonon modes are imaginary, down to 125i cm⁻¹, so it may distort, though this slab didn't. By that functional's static energies this ending would take up more N wherever the film is stable, so a lone fragment here binds to a face that would probably be partly covered. Vibrations are taken on a rigid slab, so by the reduced mass the stretch of a bond to one of its N, other than H's, can be a quarter or more too low. The film is taken to be this form of the crystal, though it may grow in another, or be amorphous.", "method": "Plane-wave PAW DFT in our DFT code. rev-vdW-DF2 made the structures and vibrations, from starts that learned potentials proposed, and r²SCAN+rVV10, optB88-vdW and RPBE are single points on those structures. optB88-vdW is close kin to rev-vdW-DF2, so their agreement shows little. RPBE has no dispersion, so it binds large fragments too weakly, to the slab and to each other. A star marks what is adsorbed. Energies are electronic, with no zero-point energy unless they say so. PET-MAD ran with D3 dispersion. The slab is Mo72N36, with its lowest 72 atoms held, in a cell of 1.08 nm² by 27.5 Å, with a dipole correction. Its k-mesh is 2×2 shifted for structures and 3×3 shifted for energies, which are extrapolated from a Gaussian smearing of 0.2 eV. Each energy had a search for lower electronic states. rev-vdW-DF2's also tested for a magnet, and the other methods have spin only where it found one. Each layer is the lowest that was found with every copy whole and touching the slab, and with no atom of the slab over about 1.8 Å from its site. It has to repeat with the cell, so an order that doesn't fit is missed. Copies may not come within bonding distance, of about 1.25 single bonds, except by metal, Si or B atoms, or as bare P. Nothing here tests a layer against breaking up, or against a compound of the film.", "known_errors": ["Against 9 binding energies of H, O and small molecules on Ru, Rh and Ir, derived from measurements, the mean absolute error was 0.33 eV (29% of the mean size) in rev-vdW-DF2, 0.49 (43%) in r²SCAN+rVV10, 0.33 (29%) in optB88-vdW and 0.29 (25%) in RPBE. In rev-vdW-DF2, all of them were too strong. RPBE's error is mostly that of NH₃ and two alkanes, which it binds too weakly or not at all. In rev-vdW-DF2, 7 differences between them of over 0.2 eV (0.61 on average) were 25% off, and 100% had the right sign. So rev-vdW-DF2 missed our pass mark (0.2 eV and 25%, with differences under 50% off and 85% right in sign). Trends between faces are barely tested. No measured case had a halogen, a precursor or a large ligand, or was on Mo or a compound.", "Against the 7 densest layers seen in vacuum on Ru and Rh, the mean absolute error was 0.10 of a layer (17% of the mean size) in rev-vdW-DF2, 0.14 (23%) in r²SCAN+rVV10, 0.10 (17%) in optB88-vdW and 0.08 (14%) in RPBE. Ours end where one more molecule binds by under 30 kT, partly at assumed temperatures, and Cl's and Br's were 56% and 31% too dense in rev-vdW-DF2, though slow sticking may limit the measured ones. Against 2 measured falls of binding with coverage on Ru, the mean absolute error was 0.18 eV (41% of the mean size) in rev-vdW-DF2, 0.15 (34%) in r²SCAN+rVV10, 0.18 (40%) in optB88-vdW and 0.07 (16%) in RPBE. So rev-vdW-DF2 met our pass mark (20% in the layers, and 0.2 eV and 50% in the falls). No measured case was of a large ligand, or on Mo or a compound.", "For 42 random fragments and faces, a search twice as long from another seed differed by 0.010 eV a copy on average over 216 counts (4% of their mean change with coverage), and 0.24 at worst, where no atom of the slab had moved by over 0.8 Å. Where one had, it was 0.037 eV a copy on average over 69 counts (11% of their mean change with coverage), and 0.23 at worst.", "In 54 random cases with no spin in the narrower cells, VASP's r²SCAN+rVV10 gave the changes in a copy's mean energy with coverage within 0.011 eV of this program's on average (2.4% of their mean size), and 0.05 eV at worst."], "search": "At each count the learned potential PET-MAD began 48 to 128 relaxations, of ordered and random arrangements and of changes to the lowest. Another learned potential also ranked the lowest, with short anneals. DFT relaxed up to 5 of each count, and a lower one may exist.", "reaction": "½ F2(g) → F*", "how_to_read": "A further copy's energy is the mean for those added since the row before. Structures have z from the clean slab's highest atom. Only the last listed copy vibrates, with everything else still, and it needn't be a typical one.", "clean_face_in_rev-vdW-DF2": {"sides_Å": [[12.0, 0.0], [-3.0, 9.0]], "repeats_of_its_smallest_cell": 6, "work_function_eV": 4.15, "highest_atoms_Å": "Mo 4.51 4.50 -2.17; Mo 7.51 1.50 -2.17; Mo -1.49 4.50 -2.17; Mo 1.51 1.50 -2.17; Mo 1.51 7.50 -2.16; Mo 7.51 7.50 -2.17; N 6.01 6.00 -2.27; N 9.01 3.00 -2.27; N 0.01 6.00 -2.27; N 3.01 3.00 -2.27; N 6.01 0.00 -2.26; N 0.01 0.00 -2.27; Mo 7.51 4.50 -2.06; Mo 10.51 1.50 -2.06; Mo 1.51 4.50 -2.06; Mo 4.51 1.50 -2.06; Mo 4.51 7.50 -2.06; Mo -1.49 7.50 -2.06; Mo 6.01 3.00 -0.35; Mo 9.01 0.00 -0.34; Mo 0.01 3.00 -0.35; Mo 3.01 0.00 -0.35; Mo 3.01 6.00 -0.34; Mo 9.01 6.00 -0.34; N 4.51 4.50 0.00; N 7.51 1.50 0.00; N -1.49 4.50 0.00; N 1.51 1.50 0.00; N 1.51 7.50 0.00; N 7.51 7.50 0.00; Mo 6.01 6.00 -0.27; Mo 9.01 3.00 -0.27; Mo 0.01 6.00 -0.27; Mo 3.01 3.00 -0.27; Mo 6.01 0.00 -0.27; Mo 0.01 0.00 -0.27"}, "layers": [{"copies": 1, "per_nm²": 0.9, "each_further_copy_eV": {"rev-vdW-DF2": -4.15, "r²SCAN+rVV10": -4.43, "optB88-vdW": -4.22, "RPBE": -3.91, "range": "0.52 eV, 12% of their mean size (0.28 eV without RPBE)", "signs": "agree"}, "in_rev-vdW-DF2": {"copies_by_their_bonds": {"F to 1 Mo": 1}, "bonds_to_the_slab_Å": {"F–Mo": "1.92"}, "mean_bader_charge_e": -0.67, "work_function_eV": 4.49, "largest_move_of_a_slab_atom_Å": 0.1, "the_last_copy's_wavenumbers_cm-1": "91 181 518", "structure_Å": "F 0.02 6.00 1.75"}}, {"copies": 4, "per_nm²": 3.7, "each_further_copy_eV": {"rev-vdW-DF2": -4.12, "r²SCAN+rVV10": -4.39, "optB88-vdW": -4.18, "RPBE": -3.86, "range": "0.53 eV, 13% of their mean size (0.27 eV without RPBE)", "signs": "agree"}, "mean_of_all_copies_eV": {"rev-vdW-DF2": -4.13, "r²SCAN+rVV10": -4.4, "optB88-vdW": -4.19, "RPBE": -3.87}, "in_rev-vdW-DF2": {"copies_by_their_bonds": {"F to 1 Mo": 4}, "bonds_to_the_slab_Å": {"F–Mo": "1.90"}, "to_the_nearest_other_copy_Å": "4.13", "mean_bader_charge_e": -0.64, "work_function_eV": 5.53, "largest_move_of_a_slab_atom_Å": 0.19, "the_last_copy's_wavenumbers_cm-1": "86 178 542", "structure_Å": "F 6.00 0.07 1.73; F 12.01 0.07 1.73; F 9.03 2.93 1.73; F 3.02 2.93 1.73"}}, {"copies": 6, "per_nm²": 5.6, "each_further_copy_eV": {"rev-vdW-DF2": -4.06, "r²SCAN+rVV10": -4.3, "optB88-vdW": -4.12, "RPBE": -3.78, "range": "0.52 eV, 13% of their mean size (0.24 eV without RPBE)", "signs": "agree"}, "mean_of_all_copies_eV": {"rev-vdW-DF2": -4.11, "r²SCAN+rVV10": -4.37, "optB88-vdW": -4.17, "RPBE": -3.84}, "in_rev-vdW-DF2": {"copies_by_their_bonds": {"F to 1 Mo": 6}, "bonds_to_the_slab_Å": {"F–Mo": "1.89"}, "to_the_nearest_other_copy_Å": "4.24", "mean_bader_charge_e": -0.62, "work_function_eV": 6.2, "largest_move_of_a_slab_atom_Å": 0.13, "the_last_copy's_wavenumbers_cm-1": "85 180 557", "structure_Å": "F 9.01 3.00 1.71; F 3.01 3.00 1.71; F 3.01 9.00 1.71; F 6.01 6.00 1.71; F -2.99 9.00 1.71; F 0.01 6.00 1.71"}}, {"copies": 8, "per_nm²": 7.4, "each_further_copy_eV": {"rev-vdW-DF2": -3.57, "r²SCAN+rVV10": -3.77, "optB88-vdW": -3.62, "RPBE": -3.12, "range": "0.65 eV, 18% of their mean size (0.20 eV without RPBE)", "signs": "agree"}, "mean_of_all_copies_eV": {"rev-vdW-DF2": -3.97, "r²SCAN+rVV10": -4.22, "optB88-vdW": -4.03, "RPBE": -3.66}, "in_rev-vdW-DF2": {"copies_by_their_bonds": {"F to 1 Mo": 6, "F to 2 Mo": 2}, "bonds_to_the_slab_Å": {"F–Mo": "1.87 to 2.33"}, "to_the_nearest_other_copy_Å": "3.06 to 3.29", "mean_bader_charge_e": -0.61, "work_function_eV": 6.55, "largest_move_of_a_slab_atom_Å": 0.24, "the_last_copy_is_bonded": "F to 1 Mo", "the_last_copy's_wavenumbers_cm-1": "99 183 549", "structure_Å": "F 9.13 2.93 1.71; F -2.93 8.93 1.72; F 6.58 4.59 1.27; F 1.63 9.59 1.29; F 5.79 8.74 1.59; F 0.00 6.00 1.68; F 2.92 3.10 1.68; F 3.26 6.27 1.51"}}, {"copies": 10, "per_nm²": 9.3, "each_further_copy_eV": {"rev-vdW-DF2": -3.74, "r²SCAN+rVV10": -3.98, "optB88-vdW": -3.78, "RPBE": -3.33, "range": "0.65 eV, 18% of their mean size (0.24 eV without RPBE)", "signs": "agree"}, "mean_of_all_copies_eV": {"rev-vdW-DF2": -3.92, "r²SCAN+rVV10": -4.17, "optB88-vdW": -3.98, "RPBE": -3.6}, "in_rev-vdW-DF2": {"copies_by_their_bonds": {"F to 1 Mo": 8, "F to 2 Mo": 2}, "bonds_to_the_slab_Å": {"F–Mo": "1.85 to 2.16"}, "to_the_nearest_other_copy_Å": "2.91 to 3.15", "mean_bader_charge_e": -0.58, "work_function_eV": 7.08, "largest_move_of_a_slab_atom_Å": 0.26, "the_last_copy_is_bonded": "F to 1 Mo", "the_last_copy's_wavenumbers_cm-1": "98 178 590", "structure_Å": "F -0.04 8.96 1.55; F 9.03 6.02 1.54; F 2.90 9.12 1.67; F 9.13 2.90 1.66; F 4.39 6.50 1.25; F 8.88 9.03 1.67; F 2.80 3.02 1.69; F 6.51 4.40 1.26; F 8.96 -0.07 1.54; F 0.17 5.79 1.67"}}, {"copies": 12, "per_nm²": 11.1, "each_further_copy_eV": {"rev-vdW-DF2": -3.7, "r²SCAN+rVV10": -3.87, "optB88-vdW": -3.73, "RPBE": -3.37, "range": "0.50 eV, 14% of their mean size (0.17 eV without RPBE)", "signs": "agree"}, "mean_of_all_copies_eV": {"rev-vdW-DF2": -3.89, "r²SCAN+rVV10": -4.12, "optB88-vdW": -3.94, "RPBE": -3.56}, "in_rev-vdW-DF2": {"copies_by_their_bonds": {"F to 1 Mo": 12}, "bonds_to_the_slab_Å": {"F–Mo": "1.84 to 1.87"}, "to_the_nearest_other_copy_Å": "3.00", "mean_bader_charge_e": -0.53, "work_function_eV": 7.63, "largest_move_of_a_slab_atom_Å": 0.22, "the_last_copy's_wavenumbers_cm-1": "125 188 622", "structure_Å": "F 9.01 0.00 1.53; F 6.01 3.00 1.53; F 0.01 3.00 1.53; F 9.01 6.00 1.53; F 9.01 9.00 1.66; F 6.01 6.00 1.66; F 0.01 6.00 1.66; F 3.01 9.00 1.66; F 3.01 3.00 1.66; F 3.01 6.00 1.53; F 3.01 0.00 1.53; F 9.01 3.00 1.66"}}, {"copies": 14, "per_nm²": 13.0, "each_further_copy_eV": {"rev-vdW-DF2": -2.32, "r²SCAN+rVV10": -2.61, "optB88-vdW": -2.38, "RPBE": -1.73, "range": "0.88 eV, 39% of their mean size (0.29 eV without RPBE)", "signs": "agree"}, "mean_of_all_copies_eV": {"rev-vdW-DF2": -3.66, "r²SCAN+rVV10": -3.91, "optB88-vdW": -3.72, "RPBE": -3.3}, "in_rev-vdW-DF2": {"copies_by_their_bonds": {"F to 1 Mo": 12, "F to 3 Mo": 1, "F to 2 Mo": 1}, "bonds_to_the_slab_Å": {"F–Mo": "1.84 to 2.48"}, "to_the_nearest_other_copy_Å": "2.47 to 2.79", "mean_bader_charge_e": -0.54, "work_function_eV": 7.78, "largest_move_of_a_slab_atom_Å": 0.26, "the_last_copy_is_bonded": "F to 1 Mo", "the_last_copy's_wavenumbers_cm-1": "175 196 620", "structure_Å": "F 5.93 2.95 1.50; F 3.07 6.05 1.53; F 0.06 9.03 1.52; F 9.59 0.66 1.41; F -0.22 6.31 1.63; F 8.78 3.27 1.63; F 6.40 5.55 1.59; F 1.17 4.31 0.95; F 9.24 8.81 1.64; F 9.06 6.02 1.51; F -0.48 2.52 1.49; F 5.15 7.62 1.09; F 2.90 9.12 1.64; F 3.23 2.86 1.65"}}, {"copies": 18, "per_nm²": 16.7, "mean_of_all_copies_eV": {"rev-vdW-DF2": -3.3, "r²SCAN+rVV10": -3.57, "optB88-vdW": -3.36, "RPBE": -2.85}, "in_rev-vdW-DF2": {"copies_by_their_bonds": {"F to 2 Mo": 14, "F to 1 Mo": 4}, "bonds_to_the_slab_Å": {"F–Mo": "1.86 to 2.22"}, "to_the_nearest_other_copy_Å": "2.34 to 2.52", "mean_bader_charge_e": -0.58, "work_function_eV": 7.29, "largest_move_of_a_slab_atom_Å": 1.72, "the_last_copy_is_bonded": "F to 2 Mo", "the_last_copy's_wavenumbers_cm-1": "233 316 506", "structure_Å": "F 3.56 3.58 1.76; F 5.73 1.73 1.18; F 1.18 3.22 1.34; F -0.44 7.60 1.25; F 0.12 0.88 1.65; F 6.10 4.13 1.29; F 9.12 7.50 1.47; F 4.30 8.71 1.34; F 1.73 5.82 1.20; F 10.67 3.00 0.95; F -0.61 5.20 1.42; F 8.57 1.97 1.58; F 4.23 6.20 1.28; F 6.72 8.79 1.88; F 8.78 4.60 1.09; F 6.86 6.34 1.43; F 1.73 8.64 1.48; F 2.87 1.26 1.56"}}, {"copies": 22, "per_nm²": 20.4, "mean_of_all_copies_eV": {"rev-vdW-DF2": -3.06, "r²SCAN+rVV10": -3.34, "optB88-vdW": -3.14, "RPBE": -2.61}, "in_rev-vdW-DF2": {"copies_by_their_bonds": {"F to 2 Mo": 13, "F to 1 Mo": 6, "F to 3 Mo": 2, "F to 4 Mo": 1}, "bonds_to_the_slab_Å": {"F–Mo": "1.84 to 2.32"}, "to_the_nearest_other_copy_Å": "2.29 to 2.49", "copies_under_a_slab_atom": 1, "mean_bader_charge_e": -0.59, "work_function_eV": 7.35, "largest_move_of_a_slab_atom_Å": 1.77, "the_last_copy_is_bonded": "F to 3 Mo", "the_last_copy's_wavenumbers_cm-1": "302 345 469", "structure_Å": "F 3.33 2.25 2.29; F 2.47 6.88 2.25; F 6.29 2.32 1.52; F -0.03 6.78 1.70; F 5.46 4.37 0.73; F -1.98 7.98 1.23; F 4.73 6.63 1.32; F 9.16 1.62 1.31; F 0.96 2.99 2.19; F 3.38 4.62 1.91; F 6.65 8.37 1.77; F 11.60 0.87 1.64; F 8.21 3.90 1.43; F 1.25 5.00 1.02; F 9.58 5.77 1.98; F 0.03 4.06 -0.73; F 7.06 6.01 1.62; F 10.61 3.49 1.06; F 2.65 -0.05 2.74; F 4.76 0.36 1.47; F 4.29 8.93 1.36; F 4.14 2.23 -0.06"}}, {"copies": 24, "per_nm²": 22.2, "mean_of_all_copies_eV": {"rev-vdW-DF2": -2.51, "r²SCAN+rVV10": -2.76, "optB88-vdW": -2.58, "RPBE": -2.08}, "in_rev-vdW-DF2": {"copies_by_their_bonds": {"F to 2 Mo": 8, "F to 1 Mo": 6, "F to 3 Mo": 4, "F to 1 N": 4, "F to 4 Mo": 2}, "bonds_to_the_slab_Å": {"F–Mo": "1.85 to 2.54", "F–N": "1.40 to 1.41"}, "to_the_nearest_other_copy_Å": "2.29 to 2.44", "copies_under_a_slab_atom": 2, "mean_bader_charge_e": -0.55, "work_function_eV": 7.4, "largest_move_of_a_slab_atom_Å": 1.33, "the_last_copy_is_bonded": "F to 1 Mo", "the_last_copy's_wavenumbers_cm-1": "220 306 594", "structure_Å": "F 6.87 5.55 1.53; F 8.59 4.21 -0.18; F 6.65 -0.06 1.63; F 8.78 0.78 1.76; F 9.24 6.08 1.79; F 3.36 2.83 2.77; F -0.82 4.19 2.34; F 11.07 1.67 1.34; F 5.21 7.25 0.88; F 3.24 6.08 1.79; F 1.45 8.13 2.31; F 9.89 6.12 -0.80; F 2.78 0.78 1.77; F 3.88 6.11 -0.80; F 2.59 4.20 -0.18; F 7.45 8.13 2.31; F -0.79 7.25 0.88; F 1.30 3.03 1.48; F 0.65 -0.06 1.64; F 0.87 5.55 1.53; F 5.07 1.68 1.34; F 5.19 4.18 2.34; F 7.31 3.03 1.48; F 9.36 2.83 2.77"}}], "denser_layers": "The search stopped once further copies bound over 3.5 eV more weakly than a lone one on PET-MAD. ", "unevenness": "In rev-vdW-DF2 these counts lie above patches of a thinner and a denser layer: 8 (0.20 eV a cell). Either the copies gather into islands, or the denser layer rebuilds the face, or the cell or the search missed a lower arrangement.", "lower_structures": ["In rev-vdW-DF2, with 22 in the cell, a start in which one of the slab's atoms left its site ended 0.51 eV a cell lower, so that layer is at best metastable."], "whether_the_methods_agree_on_further_copies": {"margin_eV": 0.05, "on_each_member's_sign": {"agree": 7, "disagree": 0}, "on_each_pair's_order": {"agree": 19, "disagree": 0, "too_close_to_tell": 2}}, "doubts": ["Some of these results are doubtful; see the notes after them."], "notes_on_the_results": {"doubts": ["With 18, 22, 24 in the cell, atoms of the slab move by up to 1.8 Å, which the listed structures don't show. So those energies include a lifting of atoms or a rebuilding of the face, which wasn't searched for itself. They can lie several eV a cell above the lowest, so no further copy's energy is listed between such a row and the next."]}, "run_times": ["a search for a fragment's layers with the learned potential PET-MAD (132 atoms): 3,998 s on 16 vCPUs (AMD EPYC).", "anneals by molecular dynamics, and relaxations with a learned potential, and not DFT, 10 runs (109 to 132 atoms): 90 to 212 s each on one shared H100.", "relaxations with a learned potential, and not DFT, 10 runs (109 to 132 atoms): 1 to 8 s each on one shared H100.", "rev-vdW-DF2 relaxation of a slab in our DFT code, 42 runs (108 to 132 atoms): 56 to 864 s each on 16 vCPUs (AMD EPYC, Intel Xeon).", "rev-vdW-DF2 single point on a slab in our DFT code, with a search for lower electronic states, 12 runs (108 to 132 atoms): 31 to 2,086 s each on 16 vCPUs (AMD EPYC, Intel Xeon).", "r²SCAN+rVV10 single point on a slab in our DFT code, with a search for lower electronic states, 11 runs (108 to 132 atoms): 219 to 2,299 s each on 16 vCPUs (AMD EPYC, Intel Xeon).", "optB88-vdW single point on a slab in our DFT code, with a search for lower electronic states, 11 runs (108 to 132 atoms): 68 to 267 s each on 16 vCPUs (AMD EPYC, Intel Xeon).", "RPBE single point on a slab in our DFT code, with a search for lower electronic states, 11 runs (108 to 132 atoms): 50 to 185 s each on 16 vCPUs (AMD EPYC, Intel Xeon).", "rev-vdW-DF2 force constants of an adsorbate by finite differences in our DFT code, 10 runs (109 to 132 atoms): 103 to 405 s each on 16 vCPUs (AMD EPYC, Intel Xeon)."]}